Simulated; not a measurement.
{"formula": "Ba2LaBiO6", "space_group": "R-3", "property": "large polarons", "method": {"name": "r²SCAN, by Fröhlich's model and Feynman's solution of it, from the band masses, the Born charges and the vibrations at Γ", "program": "dft", "known_error": "In our tests on six simple semiconductors and halides, the electrons' coupling lay within 20% of the value that follows from measurements in five (listed by Devreese, arXiv:cond-mat/0004497) and was half of it in CuCl (whose measured phonon we took from memory), and holes, edges of d or f bands and compounds of Pb, Bi or Po weren't tested."}, "notes": ["Spin–orbit coupling is left out. Where an edge is made of the levels of Bi, other than s levels, it can change that carrier's mass severalfold, and the other values change with the mass.", "Masses are in electron masses, at the polar phonons' energy from each band edge, and α is the Fröhlich coupling. The model leaves out short-range forces, which can trap a carrier whatever its α.", "Here k is in the reciprocal vectors of the cell that is given.", "The remaining notes are on the crystal's structure and ground state.", "The gap in r²SCAN is typically 20 to 30% too narrow, by our tests."], "values": {"electron_frohlich_coupling": 2.39, "electron_polaron_binding_meV": 120, "electron_polaron_mass_m_e": 0.9, "hole_frohlich_coupling": null, "hole_polaron_binding_meV": null, "hole_polaron_mass_m_e": null, "mean_longitudinal_polar_phonon_meV": 49}, "structure": {"cell": {"a": 6.264, "c": 15.058}, "sites": [["Ba", "6c", 0, 0, 0.2532], ["La", "3a", 0, 0, 0], ["Bi", "3b", 0, 0, 0.5], ["O", "18f", 0.0236, 0.4466, 0.2471]], "relaxed_in": "r²SCAN", "starting_structure": "a guess, made by putting other elements into another crystal's structure, and relaxing or resizing it with learned potentials"}, "ground_state": {"method": "r²SCAN", "program": "dft", "energy_above_hull_meV_per_atom": 0, "magnetic_order": "none"}, "notes_on_the_results": {"notes": ["ε∞ is 4.45 and ε₀ is 26.5, and 1/ε∞ − 1/ε₀, as a mean over directions, is 0.186. The longitudinal polar modes that screen most lie between 23 and 76 meV. One mean stands for them only roughly.", "Electrons, at the zone-boundary point k = (0, 0.5, 1): the conductivity mass is 0.56, and α uses ⟨√m⟩² = 0.54. Summed over the polar modes, α is 2.39, and with a mean phonon of 49 meV the length √(ħ/2mω) is 12.0 Å. The polaron is bound by 120 meV, and its mass is 0.90.", "Holes, at the zone-boundary point k = (0, 0, 1.5): the conductivity mass is 1.9, and α uses ⟨√m⟩² = 2.4, over 2 bands. Summed over the polar modes, α is 4.92, and with a mean phonon of 49 meV the length √(ħ/2mω) is 5.7 Å. The polaron is bound by 259 meV, and its mass is 9.9. With the band's anisotropy, the coupling adds to the polaron's mass, to first order, as α = 6.53 would in a round band. The bands' mixing, which is left out, would make the polaron heavier. By direction and band, the masses run from about 0.75 to 21 or more, so one mass stands for them only roughly. The polaron's mass is unsure, since at so strong a coupling it rises steeply with any error in α, and the carrier may trap itself. Many carriers would lie further from the edge than the band was followed, so the conductivity mass and the polaron's mass are rough. None of these numbers for the holes counts as a value, since in r²SCAN another valley at the zone-boundary point k = (0.5, 0, 0.5), or a flat stretch of the band, lies within 0.05 eV of their edge, and the model leaves that out.", "Each band within 0.12 eV of an edge is calculated out to 0.4 Å⁻¹ from it, and interpolated smoothly between the calculated directions. The conductivity mass is from the carriers' mean squared speed in those bands, by Boltzmann's weights. Their kT is set to two fifths of the phonons' energy, so that a parabolic band's current would be carried at that energy.", "For the coupling and the range of masses, a band is taken as a parabola in each direction, which understates α and the polaron's mass where it flattens further out. Where it doesn't reach the phonons' energy, the parabola is fitted where it comes nearest to that, and is rough. In the coupling, a split-off band counts by its Boltzmann factor at 300 K, or is left out if it's over 0.04 eV away and flat in some direction. A polaron's mass is the conductivity mass times the factor that Feynman's whole solution gives for the ellipsoid that best fits its band."]}, "run_times": {"this_property": ["r²SCAN DFPT Γ-point phonons, permittivity and Born charges with their ground state (10 atoms, 98 k-points, further k-points of its own for the field's response): 44 s on 16 vCPUs (Intel Xeon).", "r²SCAN single point with band energies (10 atoms, 4×4×4 k-mesh, bands at 189 k-points): 6 s on 16 vCPUs (Intel Xeon).", "r²SCAN single point with band energies, 4 runs (10 atoms, 4×4×4 k-mesh): from 5 s to 13 s (both of those: bands at 22 k-points) on 4 vCPUs (Intel Xeon), summing to 36 s.", "Together these used 16 vCPU-minutes."]}}